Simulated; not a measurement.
{"step": "Mo(CH2CHCH2)Cp(CO)2* → Mo(CH2CHCH)Cp(CO)2* + H*", "covered_by": "H*, 20 in the cell, or 11.4 a nm²", "abbreviations": {"Cp": "cyclopentadienyl, C5H5"}, "face": "Mo(110)", "about": "Part of a network of reactions for the thermal atomic layer deposition of Mo on itself. The slab was cut from the crystal at rev-vdW-DF2's lattice (a = 3.149 Å), and is 6.7 Å thick, with its lowest 50% of atoms held. In rev-vdW-DF2's tests of this slab with Cl, CO and an adatom, a finer k-mesh than the energies' moved an energy of adsorption by up to 0.03 eV (1.5%), a wider cell (where the site was the same) by 0.02 eV (0.8%), and more held layers by 0.02 eV (0.9%), where the percentages are of those energies' mean size. ", "method": "Plane-wave PAW DFT in our DFT code. rev-vdW-DF2 made the structures and vibrations, from starts that learned potentials proposed, and r²SCAN+rVV10, optB88-vdW and RPBE are single points on those structures. optB88-vdW is close kin to rev-vdW-DF2, so their agreement shows little. RPBE has no dispersion, so it binds large fragments too weakly, to the slab and to each other. A star marks what is adsorbed. Energies are electronic, with no zero-point energy unless they say so. PET-MAD ran with D3 dispersion. The slab is Mo100, with its lowest 50 atoms held, in a cell of 1.75 nm² by 25 Å, with a dipole correction. Its k-mesh is 2×2 shifted for structures and 3×3 for energies, which are extrapolated from a Gaussian smearing of 0.2 eV. Each energy had a search for lower electronic states. rev-vdW-DF2's also tested for a magnet, and the other methods have spin only where it found one. In a bond or a structure the slab's atoms are marked (s) and the layer's (l), and z is from the slab's highest atom under the layer alone. Atoms count as bonded within 1.22 times the sum of their covalent radii plus 0.1 Å, and hollows of different stacking aren't told apart. Wavenumbers are with the slab held still, so by the reduced mass the stretch of a bond to one of its atoms is too low, by up to about half where that atom is much the lighter. The layer is held still too, so the stretch of a heavy atom's bond to one of its light atoms can be several times too low. The layer's copies are spectators, and whatever the equation names is added to them. Every structure has that same count, which stay whole on the slab but are arranged anew, and its energy is taken against the layer alone, as its own search arranged it, which needn't be the lowest way. What is added can squeeze the spectators into the rest of a small cell, which can cost more than on a wide face at this coverage. Only a metal atom that is added, bare or in a complex, may bond to spectators, and not if one of its ligands is their like. Any other bond to one counts as another species, and so as another step. Whether such a layer would form, or last at a process's temperature, isn't tested here. Each reactant and product is at its lowest found, in a cell of its own with the whole layer. But Mo(CH2CHCH2)Cp(CO)2* was sought by landing the free molecule, so a lower form may lie behind a barrier. A path may pass through such a form, and the values still count from the given one.", "the_layer_alone_in_rev-vdW-DF2": {"copies_by_their_bonds": {"H to 3 Mo": 20}}, "search": "The learned potential PET-MAD began 18 scans and 40 guesses with the bonds half made, tried tops in 64 further arrangements of the spectators, and refined the lowest. Another search began from a low pose of Mo(CH2CHCH2)Cp(CO)2* that DFT had relaxed, and DFT also tried pulling that apart. DFT tried only the lowest few paths, and a lower one may exist. Moves between sites, of the spectators too, are taken to be faster than the step.", "known_errors": ["Against 15 barriers of small molecules on Ru, Rh, Ir and NiAl, derived from measurements (three are those of functionals that match molecular beams, one of them RPBE), the mean absolute error was 0.41 eV (46% of the mean size) in rev-vdW-DF2, 0.50 (55%) in r²SCAN+rVV10, 0.35 (39%) in optB88-vdW and 0.16 (18%) in RPBE. On average rev-vdW-DF2 put the 7 from the gas 0.56 eV (77%) too low, the 5 splittings on the surface 0.29 eV (31%) too low and the 3 recombinations 0.28 eV (22%) too high. In rev-vdW-DF2, 29 differences between them of over 0.2 eV (0.87 on average) were 58% off, and 86% had the right sign. So rev-vdW-DF2 missed our pass mark (0.2 eV and 25%, with differences under 50% off and 85% right in sign). RPBE met it. Trends between faces are barely tested. No measured case had a halogen, a precursor or a large ligand, or was on Mo or a silicide.", "In all 26 whole reactions that were checked against tabulated enthalpies (of metal halides, carbonyls and RuO₄), all four methods put the way from the gaseous precursor to the film too far uphill, by a mean 1.6 to 1.9 eV a molecule (47% to 57% of the mean size). Their spread doesn't show this error, and how it's shared among the steps is unknown.", "That check is of clean faces. Among spectators only two values were checked, water's binding among O on Ru and CO's barrier to burning among O on Rh (with 0.44 of a layer, against the measured 0.5), and the mean absolute error was 0.18 eV (20% of the mean size) in rev-vdW-DF2, 0.33 (37%) in r²SCAN+rVV10, 0.18 (21%) in optB88-vdW and 0.27 (30%) in RPBE. These are too few for a pass.", "A lower arrangement may exist. A fragment that is no step's reactant has seldom had such a start.", "Of 161 random states and tops on covered faces, a search twice as long from another seed found one lower by over 0.1 eV for 29 (18%), by 1.12 eV at most, and only a higher one for 25. It found one for 1 of the 2 that had none.", "In 14 random cases with no spin in the narrower cells, VASP's r²SCAN+rVV10 gave the saddles' heights over their two ends within 0.008 eV of this program's on average (1.0% of their mean size), and 0.04 eV at worst."], "outcome": "The top is a saddle that was converged on DFT's forces, with a negative curvature along its mode. DFT relaxations from its two sides gave the structures before and after it. Those could stop at 0.05 eV/Å, so either may be a shelf and no true minimum.", "top_above_the_reactants_eV": {"covered": {"rev-vdW-DF2": 0.47, "r²SCAN+rVV10": 0.57, "optB88-vdW": 0.4, "RPBE": 0.31, "range": "0.26 eV, 59% of their mean size (0.17 eV without RPBE)"}, "clean": {"rev-vdW-DF2": 0.46, "r²SCAN+rVV10": 0.46, "optB88-vdW": 0.51, "RPBE": 0.54}}, "top_above_the_free_molecule_eV": {"covered": {"rev-vdW-DF2": -3.47, "r²SCAN+rVV10": -3.93, "optB88-vdW": -3.2, "RPBE": -0.57, "range": "3.36 eV, 120% of their mean size (0.73 eV without RPBE)", "signs": "agree"}, "clean": {"rev-vdW-DF2": -4.71, "r²SCAN+rVV10": -5.28, "optB88-vdW": -4.35, "RPBE": -1.79}}, "rise_of_the_top_from_the_clean_face_eV": {"rev-vdW-DF2": 1.24, "r²SCAN+rVV10": 1.34, "optB88-vdW": 1.15, "RPBE": 1.22, "range": "0.19 eV, 15% of their mean size (0.19 eV without RPBE)", "signs": "agree"}, "entrance": "PET-MAD pressed the molecule through the layer onto the slab and lifted it off in several ways, and DFT relaxed only the highest point of the lowest one or two, with the height of its centre held and springs that keep its bonds from stretching far, which can raise it. A point whose layer then moved by over 0.8 Å is passed over, so the easiest way in may be lower. It lay 3.6 Å from the slab, and at -0.34 eV against the free molecule in rev-vdW-DF2. So no clear barrier over the gas was seen, but the potential may hide one further in.", "rates": {"about": "By transition-state theory, at kT/h over the highest in free energy of the top and the two sides, with no tunnelling, diffusion or count of equivalent paths. Where two fragments meet, a constant is per site, and is to be multiplied by both coverages. The adsorbate's atoms vibrate harmonically on a rigid slab, with imaginary modes and those under 50 cm⁻¹ raised to that, which understates the entropy of what is loosely bound. They leave out the layer's own vibrations and the entropy of its arrangements. The products apart have no energy here, so no rise to them is counted.", "°C": [200, 300, 400], "forward": {"rev-vdW-DF2_zero_point_change_to_the_top_eV": -0.06, "rev-vdW-DF2_prefactor_over_the_top_at_300_°C_per_s": "1.1e+13", "log10_rate_constant_per_s": {"rev-vdW-DF2": [8.6, 9.4, 10.0], "r²SCAN+rVV10": [7.6, 8.6, 9.3], "optB88-vdW": [9.3, 10.0, 10.5], "RPBE": [10.4, 10.9, 11.2], "range": [2.8, 2.3, 1.9], "range_without_RPBE": [1.7, 1.4, 1.2]}}, "from_the_gas": {"about": "Of an ideal gas that is trapped at every collision, and then either leaves or takes this step, on 15 sites a nm². It assumes a free way to where the path begins, which may be a ready hole in the layer, so the real chance may be orders of magnitude lower.", "collisions_per_site_and_s_at_10_Pa": [5000.0, 4600.0, 4200.0], "log10_chance_per_collision_if_the_way_in_is_free": {"rev-vdW-DF2": [0.0, 0.0, 0.0], "r²SCAN+rVV10": [0.0, 0.0, 0.0], "optB88-vdW": [0.0, 0.0, 0.0], "RPBE": [-0.6, -1.8, -2.7], "range": [0.6, 1.8, 2.7], "range_without_RPBE": [0.0, 0.0, 0.0]}}}, "in_rev-vdW-DF2": {"apart": {"Mo(CH2CHCH2)Cp(CO)2*": "Mo to 4 Mo; C to 3 Mo (×3); H to 1 Mo; C to 1 Mo; C to 2 Mo; O to 1 Mo; O to 2 Mo", "H*": "H to 3 Mo"}, "along_the_path": {"before": {"eV_against_the_top_on_the_structures_mesh": 0.0, "parting_C2–H3_Å": 1.28, "bonded": "Mo to 4 Mo; C to 1 Mo (×3); H to 2 Mo; C to 3 Mo (×2); O to 1 Mo; O to 2 Mo"}, "top": {"eV_against_the_top_on_the_structures_mesh": 0.0, "parting_C2–H3_Å": 1.33, "bonded": "Mo to 4 Mo; C to 1 Mo (×3); H to 2 Mo; C to 3 Mo (×2); O to 1 Mo; O to 2 Mo"}, "after": {"eV_against_the_top_on_the_structures_mesh": -0.62, "parting_C2–H3_Å": 2.27, "bonded": "Mo to 4 Mo; C to 1 Mo (×3); H to 3 Mo; C to 3 Mo (×2); O to 1 Mo; O to 2 Mo"}}, "at_the_top": {"bonds_to_the_slab_Å": {"Mo1–Mo(s)": [2.74, 3.06, 3.21, 3.32], "C2–Mo(s)": [2.23], "H3–Mo(s)": [1.86, 2.09], "C5–Mo(s)": [2.55], "C7–Mo(s)": [2.41], "C20–Mo(s)": [2.23, 2.26, 2.37], "O21–Mo(s)": [2.1], "C22–Mo(s)": [2.06, 2.35, 2.41], "O23–Mo(s)": [2.14, 2.27]}, "own_bonds_Å": {"Mo1–C2": 2.2, "C2–H3": 1.33, "C2–C5": 1.48, "C5–C7": 1.4, "Mo1–C10": 2.36, "Mo1–C12": 2.35, "C10–C12": 1.42, "Mo1–C14": 2.34, "C12–C14": 1.42, "Mo1–C16": 2.35, "C14–C16": 1.43, "Mo1–C18": 2.37, "C10–C18": 1.43, "C16–C18": 1.42, "Mo1–C20": 2.06, "C20–O21": 1.3, "Mo1–C22": 2.09, "C22–O23": 1.37}, "bader_charge_e": -2.11, "bader_charges_e": {"Mo1": 1.26, "C2": -0.46, "C5": -0.14, "C7": -0.17, "C10": -0.13, "C12": -0.1, "C14": -0.11, "C16": -0.11, "C18": -0.11, "C20": -0.08, "O21": -1.08, "C22": -0.25, "O23": -1.07}, "work_function_eV": {"the_layer_alone": 4.84, "with_it": 4.11}, "wavenumbers_cm-1": "296i 70 80 84 118 135 157 165 196 209 212 282 316 318 327 340 348 356 380 391 411 430 459 513 535 575 591 592 620 693 807 821 823 824 831 846 859 888 906 929 930 999 1008 1024 1028 1051 1060 1115 1130 1179 1202 1246 1250 1355 1360 1365 1418 1423 1468 1517 2888 2969 3035 3121 3131 3142 3150 3154 3161", "to_the_nearest_spectators_Å": ["H3–H(l) 2.10", "C7–H(l) 2.36", "O21–H(l) 2.37"], "structure_Å": "Mo1 0.00 0.00 2.36; C2 -1.26 -1.81 2.27; H3 -0.98 -2.77 1.39; H4 -0.76 -2.49 2.99; C5 -2.72 -1.97 2.36; H6 -3.04 -3.00 2.57; C7 -3.72 -1.00 2.53; H8 -3.44 0.05 2.66; H9 -4.66 -1.30 2.98; C10 0.66 -0.84 4.47; H11 0.95 -1.89 4.58; C12 1.53 0.23 4.13; H13 2.60 0.15 3.95; C14 0.76 1.42 4.06; H15 1.12 2.41 3.78; C16 -0.60 1.09 4.36; H17 -1.43 1.78 4.36; C18 -0.66 -0.31 4.62; H19 -1.56 -0.87 4.87; C20 -0.68 1.79 1.61; O21 -0.61 2.99 2.11; C22 1.85 -0.25 1.42; O23 3.18 -0.18 1.73; Mo(s) 1.37 -1.55 -0.10; Mo(s) 0.61 1.05 -0.09; Mo(s) -1.31 -1.52 0.05; Mo(s) -2.10 1.09 0.04; Mo(s) -0.40 -4.11 -0.10; Mo(s) -3.94 -1.45 0.18; Mo(s) -0.37 3.61 0.13; Mo(s) 3.25 1.16 0.06; Mo(s) 4.16 -1.42 0.09; H(l) 1.06 -3.19 1.06; H(l) -5.40 -0.52 0.95; H(l) -1.78 4.70 0.95"}}, "doubts": ["Some of these results are doubtful; see the notes after them."], "notes_on_the_results": {"doubts": ["In rev-vdW-DF2 1 of 5 starts of Mo(CH2CHCH2)Cp(CO)2* didn't stay as they were. The lowest of those became MoCp(CO)2* + CH2CHCH2*, 0.17 eV above the given state, which may be short-lived.", "On PET-MAD 19 of 112 starts of Mo(CH2CHCH2)Cp(CO)2* on the clean face broke up, so it may split as it lands. Its state is only the lowest that stayed whole."]}, "run_times": ["a search for a fragment's layers with the learned potential PET-MAD (142 atoms): 2,122 s on 16 vCPUs (AMD EPYC).", "anneals by molecular dynamics, and relaxations with a learned potential, and not DFT (120 atoms): 104 s on one shared H100.", "relaxations with a learned potential, and not DFT (120 atoms): 1 s on one shared H100.", "rev-vdW-DF2 relaxation of a slab in our DFT code, 4 runs (120 atoms): 72 to 83 s each on 16 vCPUs (AMD EPYC).", "rev-vdW-DF2 single point on a slab in our DFT code, with a search for lower electronic states, 4 runs (120 to 143 atoms): 46 to 678 s each on 16 vCPUs (AMD EPYC).", "a search for a fragment's poses with the learned potential PET-MAD (123 atoms): 1,533 s on 16 vCPUs (AMD EPYC).", "a search for a step's saddles with the learned potential PET-MAD, 3 runs (123 to 143 atoms): 2,184 to 3,284 s each on 16 vCPUs (AMD EPYC, Intel Xeon).", "a search for a fragment's poses among spectators with the learned potential PET-MAD (143 atoms): 1,095 s on 16 vCPUs (AMD EPYC).", "rev-vdW-DF2 search for a saddle and its ends in our DFT code, with the learned potential PET-MAD choosing the steps, 3 runs (143 atoms): 3,877 to 5,998 s each on 16 vCPUs (AMD EPYC, AMD EPYC 9755, Intel Xeon).", "r²SCAN+rVV10 single point on a slab in our DFT code, with a search for lower electronic states, 2 runs (120 to 143 atoms): 276 to 363 s each on 16 vCPUs (AMD EPYC).", "optB88-vdW single point on a slab in our DFT code, with a search for lower electronic states, 2 runs (120 to 143 atoms): 72 to 111 s each on 16 vCPUs (AMD EPYC).", "RPBE single point on a slab in our DFT code, with a search for lower electronic states, 2 runs (120 to 143 atoms): 81 to 88 s each on 16 vCPUs (AMD EPYC).", "rev-vdW-DF2 force constants of an adsorbate by finite differences in our DFT code, 4 runs (143 atoms): 1,030 to 1,419 s each on 16 vCPUs (AMD EPYC)."]}